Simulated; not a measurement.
{"formula": "ScMnB4", "space_group": "P6/mmm", "property": "magnetic ground state among collinear orders", "method": {"name": "r²SCAN", "program": "dft", "known_error": "On metals of V to Ni other than oxides and halides in our tests, it told rightly whether a magnet has a net moment or is an antiferromagnet in 82 of 96, made strong magnets' net moments 14% too large on average, and gave moments to 13 of 22 that have no magnetic order. Its competing phases and elements may have used any of our builds. Put on one zero, their energies agreed within 0.13 meV per atom in nine of ten, but about one magnetic run in fifty ended in another state."}, "notes": ["The moments are spins alone, and a site's is that within a sphere whose radius is about 0.4 of its atom's shortest bond.", "The polarisation is averaged over about 0.1 eV.", "Moments that are too large can reverse the polarisation's sign, as they do in iron.", "In our tests r²SCAN made most magnetic metals' net moments too large, a few by over half. A weak moment can be several times too large, and even a large one may not be real."], "caution": "Some of these results are doubtful; see the notes after them.", "values": {"magnetic_order": "ferromagnetic", "kind_of_order_is_decided_in_this_method": true, "net_moment_μB_per_formula_unit": 2.56, "magnetisation_T": 0.56, "site_moments_μB": {"Sc": -0.1, "Mn": 2.77}, "spin_polarisation_at_fermi_level_percent": 24, "list_of_orders": [{"order": "parallel spins", "energy_meV_per_magnetic_atom": 0}, {"order": "spins opposed in none of the Mn–Mn pairs at 3.06 Å and half at 6.51 Å", "energy_meV_per_magnetic_atom": 11.9}, {"order": "spins opposed in none of the Mn–Mn pairs at 3.06 Å and all at 6.51 Å", "energy_meV_per_magnetic_atom": 40}, {"order": "spins opposed in 1/3 of the Mn–Mn pairs at 3.06 Å and all at 6.51 Å", "energy_meV_per_magnetic_atom": 84}]}, "structure": {"cell": {"a": 3.061, "c": 6.512}, "sites": [["Sc", "1a", 0, 0, 0], ["Mn", "1b", 0, 0, 0.5], ["B", "4h", "1/3", "2/3", 0.2701]], "relaxed_in": "r²SCAN", "starting_structure": "a calculated one from the Open Quantum Materials Database"}, "ground_state": {"method": "r²SCAN", "program": "dft", "energy_above_hull_meV_per_atom": 72}, "notes_on_the_results": {"notes": ["By their coarse meshes of k-points, the list's energies can be several meV off.", "The crystal lies 72 meV per atom above another structure of this formula, one built by analogy with a form of ScFeB₄, in space group Pbam.", "This is the lowest state found from eight collinear starts. The list's distances and energies, per Mn, are from rougher runs with fewer k-points, on the structure relaxed from parallel spins. With the two compared states relaxed and with the full k-points, the best other state of short period (spins opposed in none of the pairs at 3.06 Å and all at 6.51 Å) lies 32 meV per Mn higher. An order that turns over less often, as with two layers up and two down, or unevenly, as with one spin in four, lies closer to parallel spins, at +13.3 meV per Mn with the full k-points, but isn't counted as the best other state. The list leaves out further states, from +227 up."]}}